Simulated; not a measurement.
{"material": "amorphous SiO₂/largely crystalline HfO₂ with an oxide layer of 75% Zr and 25% P", "family": "dipole layers between amorphous silica and largely crystalline hafnia", "design": {"dopant": "P", "codopant": "Zr", "share": 75}, "added_cations_1e14_per_cm2": {"P": 1.81, "Zr": 5.44}, "method": "Learned potentials made this structure. NEP89 quenched the two films, and PET-MAD relaxed them, and then, with every mass set to 25 u, melted the middle of the stack at 5000 K, held it at 3200 K for 4.5 ps, cooled it to 1400 K in 9 ps and then to 100 K, and relaxed it. r²SCAN at 500 eV (PAW, Γ point, dipole correction) then relaxed it for up to 12 steps, towards 0.12 eV/Å. Atoms tagged 0 stayed where the potentials put them, and those tagged 2 moved as one body. The undoped stacks' and crystalline oxides' values were calculated beforehand in the DFT code, with the same PAW files. A threshold shift is the vacuum step of a blank, which is the same stack with a layer of HfO₂, less this stack's. In trials with P alone, no chain of bonds joined the silica to the hafnia in 3 of 16 cells. The shift of such a cell is that of two separate faces with the oxide between them, and not of a bonded gate stack.", "check_against_measurements": "This method missed its check: for six elements, differences between mean shifts were 0.32 V off, where 0.25 was allowed and predicting no change gives 0.44. That supports a large change's direction, and not its size. The other quantities are unchecked. No measured shift was compared for P. No measured shift was compared for Zr.", "limits": "There is no silicon channel, gate metal or fixed charge, and the layer was put at the interface by hand. The potentials have no explicit long-range electrostatics. PET-MAD's energies favour large dipoles more than r²SCAN's do, so it probably exaggerates differences between layers. The slab's free faces can set its gap. The melt's height is fixed by an assumed volume for each oxide, which the added thickness mostly repeats.", "note": "This is one small glass. Its step scatters from glass to glass by 0.6 to 1.2 V, depending on the layer, so only the mean of many is a prediction. A state's shares are as the DFT code divides it among the atoms, and another division would give other shares.", "zero_of_the_shifts": "The blank only adds HfO₂ to HfO₂, which should shift nothing, yet its vacuum step lies 0.26 ± 0.05 V from that of the stack with no layer, for an unknown cause. So the zero of these shifts is unsure by about that much, and those from the blank were mostly more negative than the measured ones. This layer's mean shift is negative from the blank and positive from the stack with no layer, so the calculation doesn't show which way it moves a threshold.", "threshold_shift_of_all_cells_V": {"mean": -0.114, "standard_error": 0.075, "cells": 125, "mean_from_the_stack_with_no_layer": 0.138}, "r2SCAN": {"vacuum_step_hafnia_less_silica_eV": -1.883, "slab_gap_eV": 4.162, "highest_filled_state_shares": {"O": 0.95, "Si": 0.0, "Hf": 0.04, "Zr": 0.01, "P": 0.0}, "lowest_empty_state_shares": {"O": 0.39, "Si": 0.0, "Hf": 0.56, "Zr": 0.05, "P": 0.0}, "threshold_shift_V": 0.022, "largest_force_left_eV_per_angstrom": 0.093, "dopants": {"P": {"effective_coordination_number": 3.98, "oxygen_bond_angstrom": 1.543, "share_of_its_oxygens_on_Si": 0.0, "share_of_its_oxygens_on_Hf": 0.5}, "Zr": {"effective_coordination_number": 5.28, "oxygen_bond_angstrom": 2.083, "share_of_its_oxygens_on_Si": 0.29, "share_of_its_oxygens_on_Hf": 0.5}}, "Si_O_Si_bridges": 44, "oxygens_on_one_Si": 8, "O_O_bonds": 0}, "structure_from_the_learned_potentials": {"cell_angstrom": [10.5, 10.5, 29.0], "elements": "O O O O Si O Si O O O O O Si O O Si Si Si O Si Si O O O Si O Si O O Si O O O Si O O O O O Si Si O O Si O O O O O Si Si O O O O O O Si Si O Si O O O Si Si O O Si O O Si O Hf Hf O O O O O O O O O O O O Hf O O Hf Hf O O O Hf Hf O O Hf O Hf Hf O Hf Hf Hf Hf O O Hf O Hf O O O O O O O O O O Hf O O O O Hf Hf Hf Hf O O O O Hf O Hf O O Hf O O Zr O P Zr O O O O Zr P Zr O O O Zr O O O O O O O O O Zr", "tags": "0100111100100001010001101111000100100000111011001000101111110001101011012121122222111221122212221112111211211122221211112111212221121222222121111111111111111111111111111", "positions_angstrom": [[7.958, 3.794, 7.378], [6.063, 8.584, 9.84], [5.118, 6.359, 5.078], [9.864, 5.05, 5.827], [2.881, 9.738, 9.271], [0.74, 2.852, 9.445], [3.217, 4.715, 10.558], [6.435, 10.307, 11.802], [9.252, 0.925, 7.529], [0.346, 1.408, 5.396], [4.694, 4.475, 11.202], [6.62, 9.999, 7.392], [1.799, 3.466, 8.34], [5.679, 4.941, 7.166], [5.818, 0.955, 5.218], [1.02, 10.256, 14.405], [1.825, 1.175, 6.074], [6.016, 8.768, 11.486], [1.164, 7.209, 6.284], [4.845, 2.131, 5.769], [5.746, 4.946, 5.534], [6.435, 3.771, 9.417], [6.512, 2.43, 11.534], [1.703, 10.051, 6.079], [0.914, 1.362, 10.083], [4.687, 8.448, 12.347], [8.022, 6.454, 11.673], [7.225, 5.03, 11.639], [5.318, 7.782, 7.407], [0.31, 5.913, 6.858], [3.46, 8.271, 5.732], [2.109, 4.33, 11.659], [8.858, 8.914, 8.558], [5.643, 9.071, 8.34], [2.706, 8.822, 10.59], [2.117, 8.838, 8.158], [7.311, 4.863, 5.069], [4.976, 3.59, 5.017], [1.847, 2.175, 7.362], [2.095, 8.552, 6.559], [9.568, 7.514, 9.181], [10.494, 0.906, 13.974], [7.726, 0.7, 9.71], [9.296, 1.217, 5.899], [9.165, 6.473, 12.841], [3.137, 3.842, 9.167], [4.357, 10.012, 8.658], [9.771, 6.56, 7.884], [8.547, 6.746, 10.167], [6.4, 3.652, 7.85], [5.002, 7.804, 5.807], [8.697, 2.614, 5.323], [0.455, 7.577, 10.068], [8.28, 0.032, 5.35], [10.294, 0.255, 9.725], [3.961, 2.852, 17.856], [2.859, 6.252, 10.115], [8.958, 0.044, 8.848], [7.326, 1.042, 11.268], [0.043, 8.935, 14.76], [6.719, 10.214, 5.754], [3.318, 1.574, 5.496], [5.481, 2.404, 7.279], [9.931, 3.317, 12.953], [10.068, 1.738, 12.666], [8.514, 4.124, 5.881], [2.319, 0.705, 9.622], [6.064, 8.851, 5.13], [6.213, 3.939, 10.991], [7.088, 7.71, 12.075], [1.253, 4.799, 7.591], [1.923, 7.41, 10.782], [6.285, 2.429, 22.159], [6.147, 9.415, 19.524], [7.75, 2.427, 23.552], [7.722, 7.117, 19.469], [6.424, 5.465, 17.441], [1.032, 5.93, 22.162], [1.032, 9.434, 22.159], [1.035, 2.432, 22.169], [9.008, 9.442, 21.961], [3.796, 7.683, 23.918], [2.525, 4.967, 16.5], [9.697, 9.712, 17.887], [10.319, 4.147, 20.401], [6.602, 4.175, 23.981], [3.759, 9.444, 21.962], [9.425, 9.616, 19.795], [4.74, 3.707, 15.685], [3.794, 4.181, 23.929], [5.172, 7.678, 22.452], [7.755, 5.926, 23.551], [4.434, 9.556, 18.432], [1.357, 7.682, 23.971], [9.01, 2.43, 21.97], [5.166, 0.68, 22.451], [7.851, 2.468, 19.954], [4.221, 6.479, 14.654], [8.969, 5.028, 17.668], [10.416, 0.682, 22.454], [6.78, 0.494, 16.154], [0.591, 8.912, 16.828], [3.004, 9.696, 19.9], [6.608, 7.677, 23.977], [6.101, 5.889, 19.538], [3.489, 9.757, 16.617], [7.755, 9.431, 23.548], [4.086, 2.504, 19.782], [4.915, 0.492, 20.363], [0.038, 0.638, 20.365], [2.504, 5.93, 23.548], [6.282, 9.429, 22.162], [2.503, 2.431, 23.556], [9.042, 4.181, 23.925], [6.2, 2.242, 18.784], [1.35, 0.679, 23.98], [7.442, 3.453, 16.401], [7.647, 4.525, 19.947], [10.19, 7.147, 16.682], [7.687, 0.164, 19.949], [9.042, 0.679, 23.926], [2.011, 9.414, 18.132], [5.378, 7.713, 20.342], [9.34, 5.906, 19.767], [6.599, 0.68, 23.977], [2.443, 1.201, 19.653], [3.792, 0.682, 23.925], [1.354, 4.183, 23.983], [10.42, 7.682, 22.449], [0.767, 2.537, 19.452], [2.703, 5.903, 19.838], [10.418, 4.179, 22.457], [2.489, 7.81, 20.248], [9.009, 5.932, 21.965], [9.046, 7.683, 23.918], [3.762, 5.927, 21.965], [2.503, 9.434, 23.546], [3.759, 2.434, 21.97], [5.167, 4.176, 22.456], [10.131, 7.744, 20.334], [6.283, 5.925, 22.166], [4.4, 5.55, 16.326], [2.422, 3.812, 19.917], [0.249, 5.646, 14.834], [5.743, 2.229, 16.791], [2.567, 8.232, 15.765], [6.711, 9.442, 16.196], [9.258, 7.212, 14.745], [5.046, 4.276, 20.378], [7.75, 8.699, 15.353], [4.04, 1.129, 16.062], [7.945, 5.77, 15.503], [2.664, 2.74, 16.185], [7.727, 4.906, 16.735], [0.581, 5.221, 16.874], [5.265, 9.033, 15.78], [1.892, 7.083, 12.405], [0.829, 1.522, 11.675], [3.276, 7.976, 13.642], [6.88, 9.03, 17.687], [2.28, 9.801, 13.545], [8.694, 1.118, 12.116], [1.031, 3.099, 17.454], [1.544, 0.212, 15.917], [4.18, 6.061, 18.474], [1.904, 3.285, 14.45], [0.914, 5.9, 18.76], [9.315, 2.316, 18.823], [0.956, 4.504, 13.26]]}, "structure_after_r2SCAN": {"cell_angstrom": [10.5, 10.5, 29.0], "elements": "O O O O Si O Si O O O O O Si O O Si Si Si O Si Si O O O Si O Si O O Si O O O Si O O O O O Si Si O O Si O O O O O Si Si O O O O O O Si Si O Si O O O Si Si O O Si O O Si O Hf Hf O O O O O O O O O O O O Hf O O Hf Hf O O O Hf Hf O O Hf O Hf Hf O Hf Hf Hf Hf O O Hf O Hf O O O O O O O O O O Hf O O O O Hf Hf Hf Hf O O O O Hf O Hf O O Hf O O Zr O P Zr O O O O Zr P Zr O O O Zr O O O O O O O O O Zr", "tags": "0100111100100001010001101111000100100000111011001000101111110001101011012121122222111221122212221112111211211122221211112111212221121222222121111111111111111111111111111", "positions_angstrom": [[7.958, 3.794, 7.378], [6.098, 8.591, 9.83], [5.118, 6.359, 5.078], [9.864, 5.05, 5.827], [2.878, 9.746, 9.269], [0.728, 2.854, 9.424], [3.234, 4.74, 10.495], [6.484, 10.309, 11.802], [9.252, 0.925, 7.529], [0.346, 1.408, 5.396], [4.692, 4.507, 11.17], [6.62, 9.999, 7.392], [1.799, 3.466, 8.34], [5.679, 4.941, 7.166], [5.818, 0.955, 5.218], [1.02, 10.357, 14.277], [1.825, 1.175, 6.074], [6.061, 8.776, 11.471], [1.164, 7.209, 6.284], [4.845, 2.131, 5.769], [5.746, 4.946, 5.534], [6.45, 3.787, 9.413], [6.476, 2.435, 11.513], [1.703, 10.051, 6.079], [0.915, 1.37, 10.071], [4.703, 8.463, 12.271], [8.038, 6.444, 11.638], [7.214, 5.041, 11.637], [5.318, 7.782, 7.407], [0.31, 5.913, 6.858], [3.46, 8.271, 5.732], [2.091, 4.346, 11.544], [8.858, 8.914, 8.558], [5.643, 9.071, 8.34], [2.68, 8.831, 10.586], [2.117, 8.838, 8.158], [7.311, 4.863, 5.069], [4.976, 3.59, 5.017], [1.847, 2.175, 7.362], [2.095, 8.552, 6.559], [9.551, 7.513, 9.164], [10.494, 1.042, 13.947], [7.731, 0.713, 9.698], [9.296, 1.217, 5.899], [9.25, 6.445, 12.735], [3.157, 3.845, 9.126], [4.357, 10.012, 8.658], [9.771, 6.56, 7.884], [8.521, 6.733, 10.126], [6.4, 3.652, 7.85], [5.002, 7.804, 5.807], [8.697, 2.614, 5.323], [0.439, 7.567, 10.044], [8.28, 0.032, 5.35], [10.303, 0.252, 9.717], [4.014, 2.946, 17.644], [2.879, 6.279, 10.052], [8.961, 0.044, 8.845], [7.328, 1.068, 11.25], [0.04, 9.037, 14.626], [6.719, 10.214, 5.754], [3.318, 1.574, 5.496], [5.481, 2.404, 7.279], [9.901, 3.432, 12.845], [10.061, 1.846, 12.623], [8.514, 4.124, 5.881], [2.324, 0.716, 9.618], [6.064, 8.851, 5.13], [6.206, 3.953, 10.979], [7.144, 7.724, 12.078], [1.253, 4.799, 7.591], [1.912, 7.407, 10.726], [6.33, 2.509, 21.958], [6.149, 9.542, 19.362], [7.795, 2.506, 23.35], [7.804, 7.158, 19.228], [6.496, 5.474, 17.262], [1.077, 6.009, 21.961], [1.078, 9.513, 21.957], [1.08, 2.512, 21.967], [9.053, 9.522, 21.76], [3.841, 7.763, 23.716], [2.598, 5.048, 16.372], [9.702, 9.819, 17.697], [10.372, 4.222, 20.201], [6.647, 4.254, 23.78], [3.804, 9.523, 21.761], [9.443, 9.691, 19.601], [4.784, 3.781, 15.476], [3.84, 4.261, 23.727], [5.217, 7.757, 22.251], [7.8, 6.006, 23.349], [4.44, 9.672, 18.269], [1.402, 7.762, 23.769], [9.056, 2.51, 21.768], [5.211, 0.759, 22.25], [7.906, 2.53, 19.745], [4.252, 6.561, 14.512], [9.04, 5.044, 17.461], [10.461, 0.762, 22.252], [6.813, 0.553, 15.964], [0.597, 8.99, 16.684], [2.995, 9.782, 19.72], [6.653, 7.757, 23.776], [6.184, 5.962, 19.341], [3.508, 9.842, 16.454], [7.8, 9.51, 23.346], [4.14, 2.6, 19.564], [4.948, 0.603, 20.176], [0.091, 0.679, 20.167], [2.55, 6.009, 23.346], [6.327, 9.508, 21.961], [2.548, 2.51, 23.355], [9.087, 4.261, 23.723], [6.254, 2.31, 18.571], [1.396, 0.759, 23.779], [7.512, 3.482, 16.181], [7.705, 4.588, 19.757], [10.175, 7.234, 16.545], [7.717, 0.26, 19.791], [9.087, 0.758, 23.725], [2.02, 9.469, 17.977], [5.463, 7.802, 20.149], [9.41, 5.982, 19.558], [6.644, 0.759, 23.775], [2.478, 1.297, 19.437], [3.838, 0.762, 23.723], [1.399, 4.263, 23.781], [10.465, 7.762, 22.248], [0.824, 2.615, 19.245], [2.776, 5.983, 19.636], [10.464, 4.258, 22.255], [2.544, 7.873, 20.073], [9.054, 6.012, 21.764], [9.092, 7.763, 23.717], [3.807, 6.007, 21.764], [2.549, 9.514, 23.345], [3.805, 2.514, 21.769], [5.212, 4.255, 22.255], [10.178, 7.832, 20.138], [6.328, 6.005, 21.964], [4.462, 5.612, 16.16], [2.47, 3.898, 19.711], [0.333, 5.807, 14.718], [5.787, 2.297, 16.576], [2.586, 8.309, 15.613], [6.727, 9.513, 16.052], [9.272, 7.305, 14.627], [5.086, 4.359, 20.175], [7.755, 8.743, 15.22], [4.071, 1.204, 15.87], [7.991, 5.815, 15.319], [2.71, 2.835, 15.966], [7.792, 4.926, 16.537], [0.644, 5.286, 16.696], [5.282, 9.098, 15.65], [1.859, 7.044, 12.344], [0.825, 1.569, 11.654], [3.252, 8.024, 13.534], [6.904, 9.129, 17.547], [2.261, 9.865, 13.406], [8.698, 1.197, 12.082], [1.097, 3.18, 17.271], [1.579, 0.283, 15.785], [4.266, 6.159, 18.285], [1.85, 3.479, 14.315], [0.972, 5.998, 18.566], [9.371, 2.377, 18.623], [0.895, 4.682, 13.083]]}, "run_times": ["melt and quench of 2 cells with the learned potential PET-MAD, 64 runs (169 atoms): 2,249 to 5,240 s each on 4 vCPUs (AMD EPYC, Intel Xeon).", "r²SCAN relaxation, 126 runs (169 atoms): 118 to 813 s each on 16 vCPUs (AMD EPYC, Intel Xeon).", "HSE06 single point, 3 runs (169 atoms): 500 to 731 s each on 16 vCPUs (AMD EPYC)."]}